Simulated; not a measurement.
{"formula": "K2Li2SnTe4", "space_group": "Fmm2", "property": "Mössbauer parameters", "of": {"nucleus": "119Sn"}, "method": {"name": "r²SCAN+rVV10", "program": "dft", "known_error": "In our tests its isomer shifts missed 27 measured ones by 0.12 mm/s on average, and its splittings were typically a quarter off, and too large for tin(II)."}, "notes": ["The parameters are for atoms at rest. Velocities are for the γ ray of 23.87 keV. The splitting has the sign of eQVzz, for the excited level's tabulated quadrupole moment Q of −132 mb (Stone, IAEA, INDC(NDS)-0833, 2021).", "The isomer shift is against CaSnO₃ or SnO₂, from the density at the nucleus by a straight line that is fitted to the measured shifts of 27 sites. How well it ranks similar crystals hasn't been tested.", "Spin–orbit coupling is left out, which can move the gradients at and beside Sn and Te. In our tests it moved some heavy elements' by next to nothing, and Bi's in Bi₂Se₃ by over half.", "The remaining notes are on the crystal's structure and ground state.", "The gap in r²SCAN+rVV10 is typically 20 to 30% too narrow, by our tests.", "With spin–orbit coupling a gap in r²SCAN+rVV10 is usually too narrow, so it needn't be nearer the real one than the gap without."], "structure": {"cell": {"a": 12.287, "b": 12.283, "c": 7.443}, "sites": [["K", "8b", 0.25, 0.25, 0], ["Li", "8d", 0.116, 0, 0.1035], ["Sn", "4a", 0, 0, 0.519], ["Te", "8c", 0, 0.1711, 0.274], ["Te", "8d", 0.177, 0, 0.7474]], "relaxed_in": "r²SCAN+rVV10", "starting_structure": "a calculated one, made by putting other elements into a structure from the Materials Project or the Crystallography Open Database and relaxing it with the learned potential PET-OMat"}, "values": {"sites": {"Sn": {"isomer_shift_mm_per_s": 1.78, "quadrupole_splitting_mm_per_s": 0.15, "Vzz_1e21_V_per_m2": -1.85, "asymmetry": 0.05, "Vzz_axis": "along c"}}}, "ground_state": {"method": "r²SCAN+rVV10", "program": "dft", "energy_above_hull_meV_per_atom": 7, "magnetic_order": "none"}, "notes_on_the_results": {"notes": ["By Löwdin's projections, Sn's valence shell holds 1.36 s and 2.30 p electrons, of which the p orbital along the axis of Vzz holds 0.77 electrons, and the two across it 0.77 each on average. These counts move charge from anions to cations, so they compare only between sites with like neighbours, and to about 0.03 electron. In our tests an imbalance of under 0.2 electron followed the gradient poorly. In a few test crystals an s electron was worth about +3.6 mm/s of shift, and a p electron −0.4."]}, "run_times": {"this_property": ["r²SCAN+rVV10 single point with electric field gradients (9 atoms, 144 k-points): 38 s on 4 vCPUs (Intel Xeon).", "r²SCAN+rVV10 single point (9 atoms, 144 k-points): 44 s on 4 vCPUs (Intel Xeon).", "Together these used 5.5 vCPU-minutes."]}}